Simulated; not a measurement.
{"formula": "K3ThU2O9", "space_group": "P3m1", "property": "magnetic ground state among collinear orders", "method": {"name": "r²SCAN+U (U = 1 eV on uranium)", "program": "dft", "known_error": "On oxides and halides of Ce and uranium we have tested it on only two measured magnets, which are too few to give its error."}, "notes": ["The moments are spins alone, and a site's is that within a sphere whose radius is about 0.4 of its atom's shortest bond.", "A label such as U2 counts that element's sites, in the structure's order.", "The values with spin–orbit coupling rest on a further run, with no atom moved and the spins started along c. All the others leave it out. A small change in an actinide's spin doesn't show that the coupling matters little.", "The moments on uranium are the spins alone, without the orbital moment, which opposes the spin and is usually as large or larger. The real moments on uranium, and their order, may be quite different, or they may vanish.", "In our tests on UO₂, CeO₂ and CeF₃, the gap in r²SCAN+U was about 1 to 3 eV too narrow (against the measured gaps in Chen and Kaltsoyannis, J. Phys. Chem. C 126, 11426, 2022; Lukens et al., Chemical Science, 2023; and Itoh et al., Journal of Luminescence, 2009).", "With spin–orbit coupling a gap in r²SCAN+U is usually too narrow, so it needn't be nearer the real one than the gap without.", "With a U, an order of the f orbitals can distort a crystal far more than it really does."], "caution": "Some of these results are doubtful; see the notes after them.", "values": {"magnetic_order": "ferromagnetic", "kind_of_order_is_decided_in_this_method": false, "net_moment_μB_per_formula_unit": 1.0, "magnetisation_T": 0.047, "site_moments_μB": {"U2": 0.89}, "with_spin_orbit": {"sizes_of_spin_moments_μB": {"U": {"from": 0.02, "to": 0.83}}, "net_spin_moment_μB_per_formula_unit": 0.94}, "without_it_on_the_same_k_points": {"sizes_of_spin_moments_μB": {"U": {"from": 0.02, "to": 0.89}}, "net_spin_moment_μB_per_formula_unit": 1.0}, "list_of_orders": [{"order": "parallel spins", "energy_meV_per_magnetic_atom": 0}, {"order": "spins opposed in 2/3 of the U2–U2 pairs at 6.17 Å and all at 7.56 Å", "energy_meV_per_magnetic_atom": 0.0}, {"order": "spins opposed in none of the U2–U2 pairs at 6.17 Å and all at 7.56 Å", "energy_meV_per_magnetic_atom": 0.0}, {"order": "spins opposed in 2/3 of the U2–U2 pairs at 6.17 Å and none at 7.56 Å", "energy_meV_per_magnetic_atom": 0.1}]}, "structure": {"cell": {"a": 6.169, "c": 7.564}, "sites": [["K", "1a", 0, 0, 0], ["K", "1b", "1/3", "2/3", 0.3276], ["K", "1c", "2/3", "1/3", 0.6637], ["Th", "1a", 0, 0, 0.4963], ["U", "1b", "1/3", "2/3", 0.8355], ["U", "1c", "2/3", "1/3", 0.1613], ["O", "3d", 0.1756, 0.8244, 0.678], ["O", "3d", 0.4961, 0.5039, 0.9941], ["O", "3d", 0.8273, 0.1727, 0.3217]], "relaxed_in": "r²SCAN+U (U = 1 eV on uranium)", "starting_structure": "a calculated one from the Alexandria database"}, "ground_state": {"method": "r²SCAN+U", "program": "dft", "energy_above_hull_meV_per_atom": 52}, "notes_on_the_results": {"notes": ["By their coarse meshes of k-points, the list's energies can be several meV off.", "The lowest orders that were compared lie within 1 meV per magnetic atom of each other, so in this method the crystal would order only below about 10 K, if at all, unless other pairs of spins couple more strongly.", "The crystal's structure is within 0.1 Å of space group P-3m1.", "The crystal's relaxation began in space group P-3m1 with 15 atoms in the primitive cell, and didn't keep that symmetry.", "The magnetic order is undecided, since the lowest states are too close to rank with confidence. One of them has opposed spins and no net moment, and the values are for another.", "This is the lowest state found from five collinear starts. The list's distances and energies, per magnetic atom, are from rougher runs with fewer k-points, on the structure relaxed from parallel spins. With the full k-points, and relaxed only where that promised a gain, the best other state lies within 0.1 meV per magnetic atom of it. The list leaves out the state without moments, which lies at +860. The atoms that count as magnetic here are half of the U.", "The electrons with a U may settle in several states, and this is the lowest that a search found in this cell. The orbitals with a U have less symmetry than the starting structure, and the atoms were free to follow. A run that starts from free atoms' orbitals, with high parallel spins, ends instead in a metal. That lies 8 meV per atom above the lowest state that a search of the orbitals finds, with both on a starting guess that a learned potential had relaxed and DFT hadn't."]}}